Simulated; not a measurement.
{"series": "Defects between the atoms in AlN, at a charge of +3, as scatterers of heat", "what_changes": "the guest", "about": "These values are gathered from the members' own records, and the series may have further members that aren't given here. A pair of members is compared in the methods that have both. The methods disagree on it if two put it in opposite orders, each by more than any stated margin, and it's otherwise too close to tell if one is within that margin. Signs are counted likewise. A percentage is null where the mean size is within the margin. Agreement between methods doesn't show that they're right.", "quantities": [{"quantity": "the thermal resistivity that 1e20 defects per cm³ add at 300 K, in m K/kW", "methods_and_checks": ["Each value is from VASP's force constants in that method, our T-matrix for one defect, and phono3py's Boltzmann equation, with our own sum over the three lowest branches. HSE06 and PBEsol take part of their force constants from r²SCAN, so the three aren't independent. Scattering by free carriers is left out, and for dopants that give them the measured added resistivity is typically four times r²SCAN's. For other impurities r²SCAN's is typically off by a factor of 1.6, either way. Both missed our pass mark of 1.5. Defects nearly always lower the conductivity, so the tally of signs says little here."], "members": [{"member": "B", "r²SCAN": 4.72, "HSE06": 4.93, "PBEsol": 5.54}, {"member": "Cr", "r²SCAN": 4.37, "HSE06": 4.44, "PBEsol": 5.13}, {"member": "Fe", "r²SCAN": 3.83, "HSE06": 3.86, "PBEsol": 4.35}], "agreement": {"all methods": {"on_each_member's_sign": {"agree": 3, "disagree": 0}, "on_each_pair's_order": {"agree": 3, "disagree": 0}}, "HSE06 against r²SCAN": {"on_each_member's_sign": {"agree": 3, "disagree": 0}, "on_each_pair's_order": {"agree": 3, "disagree": 0}, "mean_difference": 0.103, "mean_absolute_difference_as_percent_of_the_mean_size": 2.4, "mean_absolute_difference_in_changes_between_members_as_percent_of_their_mean_size": 20.2}, "PBEsol against r²SCAN": {"on_each_member's_sign": {"agree": 3, "disagree": 0}, "on_each_pair's_order": {"agree": 3, "disagree": 0}, "mean_difference": 0.7, "mean_absolute_difference_as_percent_of_the_mean_size": 16.3, "mean_absolute_difference_in_changes_between_members_as_percent_of_their_mean_size": 33.7}}}, {"quantity": "the fall in the conductivity, as a mean over directions, at 300 K with 1e20 defects per cm³, in per cent", "methods_and_checks": ["Each value is from VASP's force constants in that method, our T-matrix for one defect, and phono3py's Boltzmann equation, with our own sum over the three lowest branches. HSE06 and PBEsol take part of their force constants from r²SCAN, so the three aren't independent. Scattering by free carriers is left out, and for dopants that give them the measured added resistivity is typically four times r²SCAN's. For other impurities r²SCAN's is typically off by a factor of 1.6, either way. Both missed our pass mark of 1.5. Defects nearly always lower the conductivity, so the tally of signs says little here."], "members": [{"member": "B", "r²SCAN": 61.6, "HSE06": 62.2, "PBEsol": 63.0}, {"member": "Cr", "r²SCAN": 59.7, "HSE06": 59.7, "PBEsol": 61.3}, {"member": "Fe", "r²SCAN": 56.5, "HSE06": 56.3, "PBEsol": 57.3}], "agreement": {"margin": 1.0, "all methods": {"on_each_member's_sign": {"agree": 3, "disagree": 0}, "on_each_pair's_order": {"agree": 3, "disagree": 0}}, "HSE06 against r²SCAN": {"on_each_member's_sign": {"agree": 3, "disagree": 0}, "on_each_pair's_order": {"agree": 3, "disagree": 0}, "mean_difference": 0.133, "mean_absolute_difference_as_percent_of_the_mean_size": 0.4, "mean_absolute_difference_in_changes_between_members_as_percent_of_their_mean_size": 15.7}, "PBEsol against r²SCAN": {"on_each_member's_sign": {"agree": 3, "disagree": 0}, "on_each_pair's_order": {"agree": 3, "disagree": 0}, "mean_difference": 1.27, "mean_absolute_difference_as_percent_of_the_mean_size": 2.1, "mean_absolute_difference_in_changes_between_members_as_percent_of_their_mean_size": 15.7}}}]}